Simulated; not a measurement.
{"formula": "PdSe2", "space_group": "Pbca", "property": "the optical frequencies, with the atoms that move in each", "method": {"name": "lattice dynamics at Γ, starting from the crystal as relaxed in optB88-vdW", "program": "VASP 6.6.1", "run_in": "optB88-vdW", "as_run": ["VASP calculated the vibrations at Γ from displacements in optB88-vdW, for the relaxed crystal."], "in_general": "The harmonic frequencies at the zone centre of the primitive cell are calculated in the ground state's own method and magnetic order, for a metal or an insulator. They leave out the longitudinal shift, anharmonicity and the rest of the zone, so they can't show that a crystal is stable. Against 15 or more crystals' measurements, r²SCAN's and HSE06's highest frequency was typically 2 or 3% off, more if soft. Our DFT code gives the force constants, or VASP the forces on displaced atoms, from which our own scripts take them. The scripts impose the crystal's symmetry and the acoustic sum rule, and find the modes."}, "notes": ["VASP calculated the vibrations at Γ from displacements in optB88-vdW, for the relaxed crystal."], "values": {"lowest_optical_vibration_at_Γ_in_cm⁻¹": 27, "highest_vibration_at_Γ_without_the_longitudinal_shift_in_cm⁻¹": 243}, "structure": {"cell": {"a": 5.876, "b": 5.991, "c": 7.573}, "sites": [["Pd", "4a", 0, 0, 0], ["Se", "8c", 0.1122, 0.1186, 0.4026]], "relaxed_in": "optB88-vdW", "starting_structure": "a measured one from the Crystallography Open Database"}, "notes_on_the_results": {"notes": ["Optical vibrations at Γ in cm⁻¹, each with the element that has the largest share of its kinetic energy: 27 (57% Se), 36 (57% Se), 45 (77% Pd), 65 (93% Pd), 66 (94% Pd), 91 (96% Se), 93 (97% Se), 106 (69% Pd), 108 (65% Se), 114 (69% Se), 116 (71% Se), 120 (54% Se), 122 (51% Se), 130 (100% Se), 131 (100% Se), 133 (100% Se), 141 (100% Se), 183 (100% Se), 184 (100% Se), 194 (60% Pd), 194 (61% Pd), 202 (100% Se), 204 (62% Pd), 204 (62% Pd), 205 (100% Se), 224 (57% Pd), 228 (55% Pd), 230 (100% Se), 231 (53% Pd), 232 (100% Se), 232 (53% Pd), 243 (100% Se), 243 (100% Se).", "Each element's frequency in cm⁻¹, if one of its atoms moved in every primitive cell, all in step, with the other atoms held, as a root mean square over sites and directions: Pd 146 and Se 167. The root mean square of all the frequencies at Γ, with the three acoustic ones as zero, is 160 cm⁻¹."]}, "run_times": {"this_calculation": ["VASP, optB88-vdW forces in one displaced cell for Γ phonons, 9 runs (12 atoms, 350 k-points): 5.3 to 12 min each on 16 vCPUs, summing to 82 min."]}}